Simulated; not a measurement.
{"material": "amorphous Al₃₇B₃₃Si₃₀ oxide", "family": "silicate glasses and oxynitrides", "design": {"base": "Si", "second": "B", "second_percent": 33, "third": "Al", "third_percent": 37, "fourth": null, "fourth_percent": 0, "nitrogen": 0}, "nominal_atomic_percent": {"Al": 13.96, "B": 12.45, "O": 62.26, "Si": 11.32}, "method": "One cell of this glass, which learned potentials quenched from the melt and DFT then relaxed. One cell's values scatter about the glass's. Springs kept the hot anions from pairing. So fast a quench leaves more disorder than a real glass has, and the composition may really crystallise or unmix. VASP then calculated the cells in r²SCAN+rVV10 at one k-point, without spin. A cell counts as relaxed if no force is over 0.15 eV/Å. A learned potential proposes how the ions follow a strain or a field, and directions in which it slides are pinned. That can leave one cell's modulus a fifth too high. The moduli are Voigt's averages, an upper bound. Neighbours are counted within 1.32 times the cation's usual distance to its three nearest anions, and their means are over the cations. The mean bond length averages each kind of bond's median. The formation energy is from the elements' crystals and molecules, whose runs had their own cutoff and k-meshes, with no correction. The electrons' responses are plain r²SCAN's. The spectrum is of independent electrons on a finer mesh, with the empty bands raised by HSE06's shift. Tauc's line is fitted where α is 30,000 to 200,000 per cm, and no gap is given where it ends well below the cells' lowest transitions. The index is at 633 nm, from ε∞ in a finite field, with that spectrum's dispersion.", "check_against_measurements": {"summary": "Against measurements on dense films and bulk glasses of oxides and oxynitrides, this method's mean error, and its root-mean-square error in a change, were: density 1% low and 5% (45 cases); Young's modulus 18% low and 21% (29 cases); index 1% high and 3% (34 cases); dielectric constant κ 3% low and 37% (76 cases); Tauc gap 13% low and 23% (31 cases, and 1 with no value). Over amorphous materials of all sorts, they were 1% high and 2% for 50 bond lengths, and 1% high and 13% for 53 coordination numbers. No formation energy or thermal conductivity was compared.", "properties": {"density": {"bar": "met", "least_change_taken_as_resolved": "12%"}, "Young's modulus": {"bar": "missed, with an error in a change of 21% (23% among films), against a bar of 11% and 64% for predicting no change", "least_change_taken_as_resolved": "26%"}, "refractive index": {"bar": "missed, with an error in a change of 4.1% among films, against a bar of 3.5% and 19% for predicting no change", "least_change_taken_as_resolved": "7%"}, "dielectric constant κ": {"bar": "missed, with an error in a change of 37% (45% among films), against a bar of 15% and 90% for predicting no change", "least_change_taken_as_resolved": "57%"}, "Tauc gap": {"bar": "missed, with an error in a change of 23%, against a bar of 9% and 39% for predicting no change", "least_change_taken_as_resolved": "26%"}, "mean bond length": {"bar": "missed, with an error in a change of 2.7% among films, against a bar of 2% and 22% for predicting no change", "least_change_taken_as_resolved": "4%"}, "mean coordination number": {"bar": "missed, with an error in a change of 13% (15% among films), against a bar of 10% and 69% for predicting no change", "least_change_taken_as_resolved": "17%"}}}, "atoms_in_the_cell": {"Al": 13, "B": 13, "O": 61, "Si": 11}, "density_g_per_cm3": 2.372, "youngs_modulus_gpa": 55.821, "mean_coordination": 3.838, "mean_bond_length_angstrom": 1.623, "formation_energy_ev_per_atom": -2.871, "static_dielectric_constant": 5.182, "refractive_index": 1.526, "tauc_gap_ev": 6.966, "bulk_modulus_gpa": 28.169, "shear_modulus_gpa": 23.861, "electronic_dielectric_constant": 2.301, "hse06_gap_between_levels_at_gamma_ev": 6.363, "failures": [], "structure_from_the_learned_potential": {"cubic_cell_side_angstrom": 10.747, "positions_angstrom": {"Al": [[10.528, 1.231, 7.538], [3.977, 1.593, 8.013], [4.097, 7.969, 10.735], [2.899, 3.124, 5.962], [2.623, 7.367, 3.149], [3.299, 6.99, 8.251], [3.754, 2.364, 3.523], [10.253, 8.181, 1.962], [1.615, 3.471, 8.873], [1.089, 10.076, 2.909], [8.026, 0.384, 6.283], [1.917, 9.825, 8.808], [7.983, 4.237, 10.506]], "B": [[0.778, 1.66, 10.241], [9.989, 9.37, 7.453], [9.478, 6.126, 3.932], [8.195, 2.266, 8.671], [5.334, 1.35, 5.404], [9.27, 9.068, 10.717], [5.064, 4.627, 4.846], [4.563, 5.655, 6.91], [0.902, 7.699, 7.098], [2.239, 5.638, 10.314], [1.361, 1.136, 5.043], [4.791, 7.89, 5.594], [2.173, 10.415, 0.38]], "O": [[6.189, 10.199, 8.179], [1.246, 8.333, 2.703], [1.899, 8.17, 7.987], [8.806, 9.995, 9.807], [8.774, 9.791, 7.136], [10.514, 1.561, 0.417], [4.013, 3.805, 4.592], [1.826, 2.744, 10.54], [4.035, 6.881, 6.41], [8.198, 6.11, 4.44], [2.329, 2.041, 4.598], [6.318, 3.731, 10.584], [2.159, 5.907, 3.871], [5.773, 5.249, 3.889], [5.341, 4.818, 6.187], [5.212, 9.838, 2.274], [2.713, 2.779, 7.744], [8.367, 8.295, 0.739], [9.604, 1.721, 2.835], [3.466, 10.579, 8.06], [6.44, 7.549, 2.913], [5.062, 1.38, 4.075], [2.327, 5.076, 0.805], [7.662, 10.716, 2.295], [2.066, 0.016, 1.65], [9.755, 6.793, 2.804], [0.399, 2.151, 8.883], [3.305, 2.889, 1.98], [4.367, 1.865, 6.31], [10.052, 9.876, 2.691], [8.779, 1.593, 7.514], [1.549, 0.387, 10.066], [4.663, 9.148, 6.247], [1.714, 4.396, 6.028], [4.692, 1.876, 9.505], [5.724, 7.409, 0.344], [0.67, 3.401, 2.051], [7.262, 1.543, 9.405], [10.361, 8.075, 7.251], [6.121, 7.437, 5.432], [3.784, 7.713, 1.815], [1.308, 6.904, 6.118], [6.454, 0.92, 5.971], [1.285, 10.671, 4.483], [8.789, 0.224, 4.755], [7.269, 8.101, 9.162], [4.117, 8.052, 4.143], [8.588, 3.485, 8.998], [8.935, 3.623, 1.082], [10.559, 8.805, 0.293], [1.531, 5.142, 9.257], [7.982, 5.937, 10.534], [0.642, 1.553, 6.105], [10.397, 5.434, 4.676], [5.878, 1.475, 1.072], [6.348, 10.017, 10.729], [2.942, 6.781, 10.054], [4.081, 5.41, 8.123], [2.829, 9.371, 10.492], [4.435, 8.282, 8.805], [0.271, 10.264, 7.931]], "Si": [[1.193, 5.596, 5.119], [7.212, 9.713, 9.384], [4.768, 9.518, 7.793], [8.961, 0.286, 3.193], [6.006, 2.205, 10.348], [10.048, 2.627, 1.574], [6.703, 6.577, 4.2], [6.31, 10.723, 1.445], [7.257, 7.32, 10.606], [5.035, 8.311, 2.736], [2.058, 3.528, 1.252]]}}, "structure_relaxed_by_dft": {"cubic_cell_side_angstrom": 10.754, "positions_angstrom": {"Al": [[10.527, 1.223, 7.544], [3.984, 1.582, 8.022], [4.099, 7.975, 10.746], [2.91, 3.102, 5.961], [2.625, 7.37, 3.152], [3.302, 7.003, 8.258], [3.75, 2.347, 3.515], [10.247, 8.187, 1.935], [1.616, 3.478, 8.858], [1.09, 10.062, 2.912], [8.04, 0.384, 6.275], [1.912, 9.832, 8.823], [7.989, 4.258, 10.497]], "B": [[0.787, 1.667, 10.242], [9.99, 9.37, 7.472], [9.491, 6.14, 3.918], [8.199, 2.265, 8.677], [5.337, 1.317, 5.397], [9.306, 9.097, 10.699], [5.062, 4.62, 4.844], [4.556, 5.646, 6.926], [0.892, 7.686, 7.132], [2.234, 5.649, 10.315], [1.363, 1.11, 5.053], [4.784, 7.894, 5.606], [2.187, 10.429, 0.392]], "O": [[6.169, 10.235, 8.202], [1.242, 8.323, 2.691], [1.892, 8.176, 8.013], [8.822, 10.04, 9.816], [8.779, 9.806, 7.141], [10.524, 1.57, 0.41], [4.022, 3.781, 4.58], [1.829, 2.759, 10.534], [4.03, 6.884, 6.427], [8.209, 6.135, 4.436], [2.337, 2.013, 4.602], [6.333, 3.732, 10.585], [2.176, 5.919, 3.897], [5.774, 5.262, 3.899], [5.316, 4.803, 6.193], [5.197, 9.852, 2.279], [2.73, 2.775, 7.747], [8.415, 8.3, 0.722], [9.598, 1.722, 2.816], [3.456, 10.585, 8.068], [6.441, 7.573, 2.927], [5.049, 1.349, 4.069], [2.325, 5.087, 0.803], [7.655, 10.719, 2.322], [2.069, 0.018, 1.666], [9.756, 6.796, 2.777], [0.401, 2.154, 8.879], [3.303, 2.884, 1.972], [4.384, 1.848, 6.319], [10.059, 9.879, 2.681], [8.775, 1.589, 7.52], [1.561, 0.396, 10.079], [4.655, 9.152, 6.261], [1.716, 4.367, 6.019], [4.697, 1.869, 9.517], [5.74, 7.447, 0.35], [0.668, 3.405, 2.041], [7.274, 1.529, 9.428], [10.357, 8.072, 7.277], [6.119, 7.439, 5.448], [3.785, 7.714, 1.818], [1.304, 6.869, 6.171], [6.459, 0.871, 5.954], [1.282, 10.649, 4.49], [8.821, 0.226, 4.758], [7.284, 8.161, 9.172], [4.11, 8.057, 4.151], [8.589, 3.486, 8.999], [8.946, 3.639, 1.058], [10.598, 8.835, 0.27], [1.529, 5.15, 9.253], [7.978, 5.958, 10.485], [0.638, 1.533, 6.113], [10.414, 5.448, 4.665], [5.879, 1.493, 1.091], [6.371, 10.047, 0.007], [2.94, 6.796, 10.063], [4.084, 5.416, 8.15], [2.845, 9.384, 10.508], [4.439, 8.29, 8.817], [0.268, 10.267, 7.954]], "Si": [[1.197, 5.59, 5.134], [7.218, 9.777, 9.399], [4.765, 9.528, 7.807], [8.974, 0.282, 3.191], [6.008, 2.205, 10.364], [10.05, 2.637, 1.563], [6.71, 6.589, 4.209], [6.303, 10.744, 1.471], [7.27, 7.35, 10.598], [5.03, 8.323, 2.741], [2.061, 3.537, 1.246]]}}, "run_times": ["melt and quench on the learned potential PET-MAD-S 1.6 (with VASP's single points, to correct its pressure), 6 runs (98 to 101 atoms): 4,633 to 8,493 s each on 4 vCPUs (AMD EPYC).", "r²SCAN+rVV10 relaxation in VASP, 6 runs (98 to 101 atoms): 257 to 390 s each on 16 vCPUs (AMD EPYC, Intel Xeon).", "r²SCAN response to a field in VASP, 4 runs (98 to 101 atoms): 736 to 2,237 s each on 16 vCPUs (AMD EPYC, Intel Xeon).", "r²SCAN response to a field in VASP (again, by damped steps, as the Born charges had missed their sum rule), 3 runs (98 to 101 atoms): 1,386 to 2,774 s each on 16 vCPUs (AMD EPYC, Intel Xeon).", "r²SCAN+rVV10 force constants in VASP, 4 runs (98 to 101 atoms): 601 to 829 s each on 16 vCPUs (AMD EPYC, Intel Xeon).", "r²SCAN+rVV10 elastic constants in VASP, 6 runs (98 to 101 atoms): 724 to 1,441 s each on 16 vCPUs (AMD EPYC).", "HSE06 levels in VASP, 4 runs (98 to 101 atoms): 103 to 296 s each on 16 vCPUs (AMD EPYC, Intel Xeon).", "r²SCAN optical spectrum in VASP, 4 runs (98 to 101 atoms): 451 to 568 s each on 16 vCPUs (AMD EPYC, Intel Xeon)."]}